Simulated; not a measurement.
{"formula": "MgHf3N4", "space_group": "Pm-3m", "property": "Bader charges", "method": {"name": "r²SCAN, with Bader's analysis of the density", "program": "our DFT code", "known_error": "In our tests on over 100 crystals, our DFT code's and VASP's mean charges of an element differed by 0.01 e in the median, and by about 0.3 e at most, in perchlorates, where our DFT code's match a calculation with all the electrons."}, "notes": ["A Bader charge is not an oxidation state: in a salt it's usually smaller, and in an alloy it also counts how the atoms share the space.", "Our own script averages the atoms' charges, and gives any maximum of the density on a bond between two like atoms of a non-metal or metalloid to those atoms.", "Electrons between the atoms, as in an electride, count as an atom's unless the density has a maximum there.", "The values leave out spin–orbit coupling."], "values": {"mean_charges_e": {"Mg": 1.72, "Hf": 2.15, "N": -2.04}, "mean_basin_volumes_Å3": {"Mg": 4.6, "Hf": 10.8, "N": 13.3}}, "structure": {"cell": {"a": 4.486}, "sites": [["Mg", "1a", 0, 0, 0], ["Hf", "3c", 0, 0.5, 0.5], ["N", "1b", 0.5, 0.5, 0.5], ["N", "3d", 0.5, 0, 0]], "relaxed_in": "r²SCAN", "starting_structure": "a calculated one from the Alexandria database"}, "ground_state": {"method": "r²SCAN", "program": "our DFT code", "energy_above_hull_meV_per_atom": 0, "magnetic_order": "none"}, "run_times": {"this_property": ["Our DFT code, r²SCAN single point with Bader charges (8 atoms, 11×11×11 k-mesh): 11 s on 4 vCPUs (AMD EPYC)."]}}